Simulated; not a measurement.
{"material": "amorphous Ge₄₀S₃₄Se₂₆", "nominal_atomic_percent": {"Ge": 40.0, "S": 34.0, "Se": 26.0}, "how_its_cells_were_made": "A learned potential (a NEP) cooled 6 melts of about 100 atoms (starting temperature 1200 K) at 0.7 K/ps, under 0.3 GPa, and another, PET-MAD, annealed them. VASP, in r²SCAN+rVV10 without spin, then relaxed each glass's atoms and volume at 0 K. The melts were cooled under a load, which was chosen to bring six trial glasses near their measured densities. So fast a quench leaves more disorder than a real glass has, and the composition may really crystallise or unmix.", "cell": "Number 1 of 6. One cell's values scatter about the glass's.", "atoms_in_the_cell": {"Ge": 40, "S": 34, "Se": 26}, "structure": {"method": "A learned potential's quench, last relaxed in r²SCAN+rVV10 by our DFT code.", "cubic_cell_side_angstrom": 13.828, "positions_angstrom": {"Ge": [[4.33, 9.27, 9.19], [8.79, 7.17, 6.4], [4.84, 2.47, 8.31], [2.81, 1.04, 2.16], [11.78, 3.33, 11.25], [10.15, 1.56, 3.06], [5.94, 4.22, 9.62], [5.25, 0.35, 0.28], [2.67, 11.5, 2.13], [7.16, 9.83, 1.27], [8.53, 1.66, 8.82], [11.26, 8.77, 10.63], [1.47, 2.63, 9.37], [12.5, 7.01, 6.21], [1.07, 6.09, 11.04], [13.77, 2.36, 12.52], [11.44, 10.2, 4.55], [8.93, 7.91, 9.89], [5.46, 3.76, 0.41], [12.39, 4.22, 8.51], [10.33, 1.35, 6.01], [0.1, 12.73, 4.15], [9.58, 11.85, 2.69], [1.31, 9.52, 5.12], [6.22, 6.97, 12.51], [4.23, 10.61, 13.06], [3.79, 4.39, 3.25], [9.18, 7.66, 13.73], [5.96, 4.81, 6.18], [12.14, 0.54, 8.77], [11.11, 3.91, 0.73], [1.06, 5.34, 1.17], [5.6, 12.51, 8.43], [3.63, 11.68, 6.15], [12.56, 7.09, 13.44], [6.92, 9.06, 8.77], [6.33, 6.53, 2.62], [1.08, 0.01, 12.05], [12.89, 11.54, 10.9], [0.67, 8.99, 8.57]], "S": [[10.03, 3.65, 12.65], [9.49, 6.33, 8.32], [11.88, 1.85, 4.48], [13.39, 2.18, 7.85], [3.57, 9.68, 5.19], [5.72, 12.51, 6.2], [3.54, 11.44, 8.53], [12.6, 7.8, 8.3], [7.96, 9.57, 13.06], [3.28, 5.9, 1.69], [0.79, 7.52, 0.17], [10.99, 10.21, 2.26], [5.7, 3.43, 2.83], [9.94, 2.98, 7.43], [6.15, 2.58, 6.49], [11.28, 8.91, 13.02], [0.54, 10.5, 3.28], [11.6, 6.03, 1.32], [9.53, 3.53, 2.24], [5.91, 5.92, 8.1], [10.63, 7.78, 5.11], [7.96, 3.49, 10.15], [3.27, 1.47, 0.0], [10.92, 11.01, 10.1], [1.06, 13.44, 2.01], [3.99, 9.05, 11.42], [7.47, 11.93, 1.9], [2.23, 11.3, 13.63], [2.82, 2.5, 7.49], [12.28, 4.84, 6.25], [7.45, 8.95, 6.55], [0.85, 4.89, 8.94], [8.45, 6.5, 11.57], [7.12, 5.6, 0.56]], "Se": [[12.39, 5.98, 11.31], [5.34, 0.62, 9.73], [12.89, 2.39, 0.95], [4.79, 13.61, 2.59], [2.27, 13.39, 5.4], [2.68, 7.73, 8.33], [10.65, 13.67, 1.57], [7.92, 5.44, 4.93], [0.59, 9.68, 10.85], [8.09, 8.33, 2.79], [4.83, 9.31, 1.17], [1.57, 4.14, 12.61], [12.9, 12.6, 12.95], [2.01, 2.78, 3.5], [4.77, 5.15, 11.39], [7.01, 1.77, 13.71], [9.42, 11.56, 5.0], [0.67, 7.24, 4.94], [0.22, 13.13, 9.5], [10.67, 1.19, 10.52], [8.43, 1.09, 4.6], [3.9, 5.57, 5.31], [10.98, 13.15, 7.13], [7.36, 11.35, 9.44], [5.69, 12.4, 12.56], [0.45, 10.73, 6.98]]}}, "density": {"method": "The volume that VASP's r²SCAN+rVV10 gave after the learned potential's quench.", "known_error": "It was about 4% under the measured density in 32 chalcogenide glasses and films.", "g_per_cm3": 3.8}, "thermal_conductivity": {"method": "Calculated by the harmonic theory of Allen and Feldman, in r²SCAN+rVV10 without spin, by our plane-wave PAW DFT code. That relaxed the cell's atoms again at its volume, to 0.003 eV/Å, and found its force constants by perturbation theory, at 300 eV and Γ. They were interpolated to 4×4×4 wavevectors. The long-ranged forces of the Born charges are left out in this cell, where the filled and empty levels at that k-point, which may be a defect's, lie within 0.5 eV, and the levels there are smeared by 0.05 eV. A mode's diffusivity sums its couplings to the others by the heat flux, and we gave that sum's delta function a Gaussian's standard deviation of 0.5 meV, which is four spacings of the lower half of the modes. The modes have Bose–Einstein statistics, and the structure is frozen at every temperature. Anharmonicity, the long free paths of sound waves, any electrons' heat and a film's interfaces are left out.", "known_error": "It usually reads low, and it failed its check on changes. For about 35 chalcogenide glasses and films at room temperature, it gave a median of about 0.75 of the measured value, and 0.6 to 1.15 for eight in ten. Most bulk selenides read about 0.7, as did Ge₂Sb₂Te₅, the best-measured film, while one laboratory's films and two Te-rich glasses mostly read high. It followed the changes among bulk Ge–Ga–Se glasses, but among like tellurides it did worse than assuming none. Other temperatures are unchecked, and many such glasses soften or crystallise below 600 K.", "at_300_k_w_per_m_k": 0.193, "along_x_y_and_z_at_300_k_w_per_m_k": [0.185, 0.21, 0.185], "by_temperature_w_per_m_k": {"100 K": 0.166, "150 K": 0.181, "200 K": 0.188, "250 K": 0.191, "300 K": 0.193, "400 K": 0.195, "500 K": 0.197, "600 K": 0.197}}, "run_times": ["r²SCAN+rVV10 relaxation, perturbation theory and Allen–Feldman sums in our DFT code (100 atoms): 679 s on 16 vCPUs (AMD EPYC)."]}